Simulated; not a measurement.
{"formula": "Zr5C4", "space_group": "R-3m", "property": "Bader charges", "method": {"name": "r²SCAN, with Bader's analysis of the density", "program": "our DFT code", "known_error": "In our tests on over 100 crystals, our DFT code's and VASP's mean charges of an element differed by 0.01 e in the median, and by about 0.3 e at most, in perchlorates, where our DFT code's match a calculation with all the electrons."}, "notes": ["Sites are numbered by element in the order of the structure's list, and are given only where an element's atoms differ by 0.05 e or more.", "A Bader charge is not an oxidation state: in a salt it's usually smaller, and in an alloy it also counts how the atoms share the space.", "Our own script averages the atoms' charges, and gives any maximum of the density on a bond between two like atoms of a non-metal or metalloid to those atoms.", "Electrons between the atoms, as in an electride, count as an atom's unless the density has a maximum there."], "caution": "The crystal's structure or ground state is in some doubt; see the notes after the results.", "structure": {"cell": {"a": 3.348, "c": 40.501}, "sites": [["Zr", "3a", 0, 0, 0], ["Zr", "6c", 0, 0, 0.2028], ["Zr", "6c", 0, 0, 0.3986], ["C", "6c", 0, 0, 0.1021], ["C", "6c", 0, 0, 0.2995]], "relaxed_in": "r²SCAN", "starting_structure": "a calculated one, made by putting other elements into a structure from the Materials Project or the Crystallography Open Database and relaxing it with the learned potential PET-OMat"}, "values": {"mean_charges_e": {"Zr": 1.67, "C": -2.09}, "charges_of_unlike_sites_e": {"Zr1": 1.97, "Zr2": 1.24, "Zr3": 1.96, "C1": -2.12, "C2": -2.06}, "mean_basin_volumes_Å3": {"Zr": 14.3, "C": 14.9}}, "ground_state": {"method": "r²SCAN", "program": "our DFT code", "energy_above_hull_meV_per_atom": 51, "magnetic_order": "ferromagnetic", "kind_of_order_is_decided_in_this_method": false}, "notes_on_the_results": {"notes": ["The remaining notes are on the crystal's structure and ground state.", "The magnetic order is undecided, since the lowest states are too close to rank with confidence. DFT often gives a metal weak moments that the real one lacks, so this one's may not be real."]}, "run_times": {"this_property": ["Our DFT code, r²SCAN single point with Bader charges (9 atoms, 675 k-points, spin-polarised): 13 s on 16 vCPUs (AMD EPYC)."]}}